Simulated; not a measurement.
{"formula": "MgSiAsP", "space_group": "Cc", "property": "point defect", "of": {"defect": "Al on Mg's site"}, "method": {"name": "r²SCAN supercell at one k-point, searched from several starting structures in PBEsol, corrected for its size, and set against HSE06's band edges", "program": "VASP 6.6.1, with our DFT code for the band edges and the permittivity, and pydefect 0.10.1 for the correction", "known_error": "Twenty donors' levels were 0.15 eV from measured ones on average, but the seven deeper than 0.1 eV were 0.4 off and the worst 1.4; formation energies were 0.5 eV off for Schottky and Frenkel pairs, nearly all in halides, and a like calculation of neutral oxygen vacancies was 0.8 eV off."}, "notes": ["Charges from +1 to −1 were calculated, in a supercell of 48 atoms whose images lie 10.5 Å apart. There, at one mean-value k-point, away from Γ, VASP relaxed eight defect structures with PBEsol, and then, with r²SCAN, the best at each charge that the defect held. A relaxation stops, often at its first step in the second functional, once it is predicted to gain under 4 meV more in the first or 8 meV in the second, and that gain is counted. One that runs out of steps may have up to 50 meV left. The size correction (after Kumagai and Oba) uses a static permittivity of 10.4 to 10.7 by axis.", "Only the nearest neighbours are listed, so longer bonds may be left out.", "The remaining notes are on the crystal's structure and ground state.", "The gap in r²SCAN is typically 20 to 30% too narrow, by our tests."], "caution": "Some of these results are doubtful; see the notes after them.", "structure": {"cell": {"a": 8.232, "b": 8.232, "c": 6.594, "beta": 127.78}, "sites": [["Mg", "4a", 0, 0.1317, 0], ["Si", "4a", 0.0118, 0.3802, 0.4996], ["As", "4a", 0.1519, 0.1429, 0.7494], ["P", "4a", 0.1127, 0.3969, 0.2502]], "relaxed_in": "r²SCAN", "starting_structure": "a calculated one from the Open Quantum Materials Database"}, "values": {"host_band_gap_eV": 1.86, "stable_charges": [1, 0], "transition_levels": [{"charges": "+1/0", "above_valence_band_eV": 1.82, "below_conduction_band_eV": 0.04, "kind": "shallow donor"}], "formation_energy_with_fermi_level_at_valence_band_top_eV": {"+1": -0.6, "0": 1.22}, "formation_energy_with_fermi_level_in_mid_gap_eV": 0.33, "growth_for_these_energies": {"favours_the_defect": "most", "chemical_potentials_from_elements_at_0_K_eV": {"Al": -1.03, "Mg": -1.19}, "in_equilibrium_with": ["solid AlP from the Materials Project", "solid SiAs (structure by analogy)"]}}, "ground_state": {"method": "r²SCAN", "program": "our DFT code", "energy_above_hull_meV_per_atom": 2, "magnetic_order": "none"}, "notes_on_the_results": {"notes": ["Aligned by the mean electrostatic potential, HSE06's valence-band top lies 0.26 eV below r²SCAN's, and its conduction-band bottom 0.07 eV above r²SCAN's, whose gap is 1.53 eV with the supercell's settings. Unless it is said below, a deep level stays put while those edges move, so its depth changes by that edge's shift.", "The level (+1/0) is shallow: no deeper state of its electron was found by a search that began in PBEsol, and a hydrogen-like model with a calculated band mass of 0.35 free-electron masses binds it by roughly 0.044 eV.", "At a charge of +1, it has 2 P at 2.44 Å and 2 As at 2.52 Å, where Mg had 2 P at 2.55 Å and 2 As at 2.62 Å.", "These energies put the crystal 2 meV per atom above its competing phases of other formulas, which is within the functional's error, so it is taken as level with them, which narrows the chemical potentials' range or fixes them.", "At a charge of −1 the extra electrons spread widely from each of the search's usual starting structures that settled in PBEsol, whose conduction band lies too low. So four distorted starting structures were relaxed again at a k-point where that band lies 0.29 eV higher. None gave a settled structure with those electrons localised in the gap. A DX centre isn't ruled out.", "With the Fermi level less than 0.60 eV above the valence-band top its energy is below zero, so it would form until it had pushed the Fermi level back."]}, "run_times": {"this_property": ["Our DFT code, r²SCAN single point (8 atoms, 60 k-points): 7 s on 4 vCPUs (AMD EPYC).", "Our DFT code, HSE06 single point with band energies (8 atoms, 60 k-points, bands at 4 k-points): 65 s on 16 vCPUs (AMD EPYC).", "Our DFT code, r²SCAN single point with band energies (8 atoms, 5×5×5 k-mesh, bands at 4 k-points): 13 s on 4 vCPUs (AMD EPYC).", "Our DFT code, r²SCAN DFPT Γ-point phonons, permittivity and Born charges with their ground state (8 atoms, 80 k-points, further k-points of its own for the field's response): 46 s on 16 vCPUs (AMD EPYC).", "pydefect, finite-size charge corrections, 7 runs: 2 s each on 4 vCPUs (AMD EPYC), summing to 14 s.", "Its runs, timed or not, include those on the perfect crystal, and any on an element, but not those behind its hull of competing phases."]}}